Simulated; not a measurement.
{"formula": "ScRh6Ir", "space_group": "Fm-3m", "property": "Mössbauer parameters", "of": {"nucleus": "193Ir"}, "method": {"name": "r²SCAN", "program": "dft", "known_error": "In our tests its isomer shifts missed 7 measured ones by 0.12 mm/s on average, of a range of 2.5, but none was in an alloy."}, "notes": ["The parameters are for atoms at rest. They are calculated with harder PAW data than usual. Velocities are for the γ ray of 73 keV.", "The isomer shift is against Ir metal, from the density at the nucleus by a straight line that is fitted to the measured shifts of 7 sites. So few sites make the known error itself unsure, and five of them are complex ions, which we calculated in salts of our own choice.", "The values leave out spin–orbit coupling."], "values": {"sites": {"Ir": {"isomer_shift_mm_per_s": 0.68, "quadrupole_splitting_mm_per_s": 0}}}, "structure": {"cell": {"a": 7.684}, "sites": [["Sc", "4a", 0, 0, 0], ["Rh", "24d", 0, 0.25, 0.25], ["Ir", "4b", 0.5, 0.5, 0.5]], "relaxed_in": "r²SCAN", "starting_structure": "a calculated one from the Open Quantum Materials Database"}, "ground_state": {"method": "r²SCAN", "program": "dft", "energy_above_hull_meV_per_atom": 0, "magnetic_order": "none"}, "notes_on_the_results": {"notes": ["By Löwdin's projections, Ir's d orbitals hold 7.83 electrons. These counts move charge from anions to cations, so they compare only between sites with like neighbours, and to about 0.03 electron."]}, "run_times": {"this_property": ["r²SCAN single point with electric field gradients, 2 runs (8 atoms, 800 eV cutoff): 30 s (12×12×12 k-mesh) and 57 s (15×15×15 k-mesh) on 4 vCPUs (AMD EPYC).", "r²SCAN single point (8 atoms, 9×9×9 k-mesh): 10 s on 4 vCPUs (AMD EPYC).", "Together these used 6.5 vCPU-minutes."]}}